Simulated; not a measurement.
{"formula": "Cu3TiO4", "space_group": "P2/m", "property": "electronic permittivity and Born charges", "method": {"name": "HSE06 perturbation theory, with the ions held, on the structure from r²SCAN+U (U = 1.4 eV on Ti), in its magnetic order and averaged over that order's domains", "program": "dft", "known_error": "In our tests of HSE06 on 15 magnetic insulators, beside four in which it gave no value or didn't finish, the electronic permittivity was typically 6% from the measured one, and no crystal's mean error was much over 10%, except in two compounds of Eu, whose values were 20 and 51% too high."}, "notes": ["The indices and the reflectance, at normal incidence, hold well below the gap and above the vibrations, and the polarisability is by Clausius and Mossotti's relation. A single permittivity is a mean over directions, and the single index and the reflectance follow from the mean electronic permittivity. The principal indices are listed lowest first, and the birefringence is their spread.", "Tensors have x along a and y in the plane of a and b, and a Born tensor is that of the atom at its site's listed position, with a row for each direction of the field. An element's sites are numbered in the structure's order.", "The structure's stability wasn't tested in HSE06.", "The remaining notes are on the crystal's structure and ground state.", "r²SCAN binds monovalent Cu in oxides too weakly against divalent Cu and the metal, by about 0.1 eV for each Cu atom in our test against measurement. So it makes Cu₂O unstable against CuO and Cu, though the real one is stable.", "r²SCAN+U can choose the wrong magnetic order, or give one to a crystal that really has none."], "caution": "Some of these results are doubtful; see the notes after them.", "values": {"electronic_permittivity": 5.94, "refractive_index": 2.44, "principal_refractive_indices": [2.298, 2.422, 2.584], "birefringence": 0.286, "reflectance_below_the_gap": 0.175, "electronic_polarisability_Å3_per_formula_unit": 13.6, "electronic_permittivity_tensor": [[5.86, 0, -0.07], [0, 6.68, 0], [-0.07, 0, 5.29]], "born_charges_e": [{"site": "Cu1", "mean": 0.82, "tensor": [[0.42, 0, 0.13], [0, 0.56, 0], [0.05, 0, 1.48]]}, {"site": "Cu2", "mean": 0.8, "tensor": [[0.62, 0, -0.03], [0, 0.58, 0], [-0.12, 0, 1.22]]}, {"site": "Cu3", "mean": 2.07, "tensor": [[2.41, 0, -0.49], [0, 2.53, 0], [-0.31, 0, 1.28]]}, {"site": "Ti", "mean": 5.8, "tensor": [[5.51, 0, 0.83], [0, 7.54, 0], [0.32, 0, 4.36]]}, {"site": "O1", "mean": -2.15, "tensor": [[-2.71, 0, -0.41], [0, -1.87, 0], [-0.43, 0, -1.88]]}, {"site": "O2", "mean": -2.6, "tensor": [[-1.76, 0, 0.2], [0, -3.74, 0], [0.46, 0, -2.3]]}]}, "structure": {"cell": {"a": 5.469, "b": 2.961, "c": 5.986, "beta": 108.76}, "sites": [["Cu", "1a", 0, 0, 0], ["Cu", "1e", 0.5, 0.5, 0], ["Cu", "1f", 0, 0.5, 0.5], ["Ti", "1g", 0.5, 0, 0.5], ["O", "2m", 0.1144, 0, 0.3295], ["O", "2n", 0.449, 0.5, 0.69]], "relaxed_in": "r²SCAN+U (U = 1.4 eV on Ti)", "starting_structure": "a calculated one from the Alexandria database"}, "ground_state": {"method": "r²SCAN+U", "program": "dft", "energy_above_hull_meV_per_atom": 57, "magnetic_order": "antiferromagnetic"}, "notes_on_the_results": {"notes": ["The field's k-mesh was a little too coarse. So HSE06's response is corrected by half of the change that PBEsol+U shows from that mesh to a converged one, since HSE06's electronic permittivity changed by about that share in our tests. Uncorrected, the mean electronic permittivity is 5.90.", "Where the gap without exact exchange is narrow or closed, as it is here, HSE06's electronic permittivity can be far off.", "The remaining notes are on the crystal's structure and ground state.", "Another structure of this formula, one from the Materials Project in space group Pnnm, lies 21 meV per atom below the crystal.", "In its magnetic order, a distortion shifts atoms by up to 0.04 Å, which is averaged out in the structure that is given.", "The crystal has moments on Cu, which has no U, and in our tests on such compounds the gap in r²SCAN+U was typically a third of HSE06's."]}, "run_times": {"this_property": ["HSE06 single point (32 atoms, 24 k-points, spin-polarised): 3.0 min on 16 vCPUs (AMD EPYC).", "HSE06 DFPT permittivity and Born charges with their ground state (32 atoms, 24 k-points, spin-polarised): 2.4 h on 32 vCPUs (Intel Xeon).", "PBEsol+U single point, 3 runs (32 atoms, spin-polarised): from 13 s (30 k-points) to 36 s (120 k-points) on 16 vCPUs (AMD EPYC), summing to 67 s.", "PBEsol+U search for the lowest filling of the orbitals (32 atoms, 8 k-points, spin-polarised, light settings): 96 s on 4 vCPUs (AMD EPYC).", "PBEsol+U single point with band energies, 3 runs (32 atoms, 120 k-points, spin-polarised): from 50 s (bands at 15 k-points) to 73 s (bands at 113 k-points) on 16 vCPUs (AMD EPYC), summing to 3.1 min.", "PBEsol+U DFPT permittivity and Born charges with their ground state (32 atoms, 24 k-points, spin-polarised): 11 min on 16 vCPUs (AMD EPYC).", "PBEsol+U DFPT permittivity and Born charges with their ground state (32 atoms, 60 k-points, 96-point k-mesh for the field's response in a reduced basis, spin-polarised): 14 min on 32 vCPUs (Intel Xeon).", "Together these used 90 vCPU-hours."]}}